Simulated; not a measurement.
{"formula": "SnIrTe4", "space_group": "C2/m", "property": "plasma frequency and Fermi velocity", "method": {"name": "r²SCAN+rVV10", "program": "The DFT code and BoltzTraP2 26.3.1", "known_error": "In our tests on 28 metals, its plasma frequencies missed the measured ones by 13% in the median and were mostly too high, most of all in the magnets Fe and FeSn, at 1.7 and 2.6 times the measured."}, "notes": ["BoltzTraP2 interpolated the bands from 2684 irreducible k-points. The sums over the Fermi surface are at 300 K, without spin–orbit coupling. The plasma frequency is Drude's, unscreened. All electrons are taken to have one mean free path λ, which isn't calculated. Correlations that make electrons heavier are left out."], "structure": {"cell": {"a": 13.19, "b": 4.08, "c": 7.212, "beta": 120.82}, "sites": [["Sn", "2a", 0, 0, 0], ["Ir", "2d", 0, 0.5, 0.5], ["Te", "4i", 0.1245, 0, 0.7613], ["Te", "4i", 0.3623, 0, 0.6698]], "relaxed_in": "r²SCAN+rVV10", "starting_structure": "a calculated one from the Alexandria database"}, "values": {"plasma_frequency_eV": 3.1, "rms_fermi_velocity_1e5_m_per_s": 5.0, "resistivity_times_mean_free_path_1e-16_ohm_m2": 27.5, "lowest_plasma_frequency_eV": 2.51, "highest_plasma_frequency_eV": 3.41, "resistivity_times_mean_free_path_along_best_axis_1e-16_ohm_m2": 23.4, "resistivity_times_mean_free_path_along_worst_axis_1e-16_ohm_m2": 37.7}, "ground_state": {"method": "r²SCAN+rVV10", "program": "dft", "energy_above_hull_meV_per_atom": 32, "magnetic_order": "none"}, "notes_on_the_results": {"notes": ["The plasma frequency is 3.41 eV at 26° from [101], 3.29 along b and 2.51 at 11° from [10−1], with a root mean square of 3.10. On their own k-mesh, these sums have 0.41 states per eV and atom at the Fermi level.", "The resistivity times λ is 23.4 × 10⁻¹⁶ Ω m² at 23° from [101], 25.2 along b and 37.7 at 13° from [10−1], with a harmonic mean of 27.5."]}, "run_times": {"this_property": ["r²SCAN+rVV10 single point with band energies, 8 runs (6 atoms, 300 k-points): from 7 s (bands at 320 k-points) to 27 s (bands at 1,342 k-points) on 16 vCPUs (AMD EPYC), summing to 2.0 min.", "BoltzTraP2, band interpolation and Boltzmann transport, 4 runs (6 atoms): from 4 s (3 bands, 138 irreducible k-points) to 46 s (4 bands, 2,684 irreducible k-points) on 4 vCPUs (AMD EPYC), summing to 61 s.", "Together these used 36 vCPU-minutes."]}}